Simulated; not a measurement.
{"formula": "ZrTa3C4", "space_group": "Pm-3m", "property": "electric field gradients and quadrupole couplings", "method": {"name": "r²SCAN", "program": "dft", "known_error": "In our tests on 74 crystals, 83 quadrupole couplings of various elements lay typically 10% from the measured ones, and within 25% four times in five, though small ones can be far off."}, "notes": ["The gradients are for atoms at rest. Vzz is the tensor's principal value of largest size. A coupling is the size of eQVzz/h, for the isotope's tabulated quadrupole moment Q (Stone, IAEA, INDC(NDS)-0833, 2021). A site's number counts its element's sites in the structure's order.", "Spin–orbit coupling is left out, which can move the gradients at and beside Ta. In our tests it moved some heavy elements' by next to nothing, and Bi's in Bi₂Se₃ by over half."], "caution": "Some of these results are doubtful; see the notes after them.", "values": {"sites": {"Zr": {"Vzz_1e21_V_per_m2": 0.0}, "Ta": {"Vzz_1e21_V_per_m2": 5.73, "asymmetry": 0.0, "Vzz_axis": "along ⟨100⟩ (towards a neighbouring C)", "isotope": "181Ta", "quadrupole_coupling_size_MHz": 439, "highest_NQR_line_MHz": 94.1}, "C1": {"Vzz_1e21_V_per_m2": 0.0}, "C2": {"Vzz_1e21_V_per_m2": -0.17, "asymmetry": 0.0}}}, "structure": {"cell": {"a": 4.517}, "sites": [["Zr", "1a", 0, 0, 0], ["Ta", "3c", 0, 0.5, 0.5], ["C", "1b", 0.5, 0.5, 0.5], ["C", "3d", 0.5, 0, 0]], "relaxed_in": "r²SCAN", "starting_structure": "a calculated one from the Alexandria database"}, "ground_state": {"method": "r²SCAN", "program": "dft", "energy_above_hull_meV_per_atom": 25, "magnetic_order": "none"}, "notes_on_the_results": {"notes": ["At Ta, a coarser mesh of k-points changes the gradient by 6%.", "Among the atoms of Ta, Vzz lies along 3 different directions.", "By Löwdin's projections, Ta's d orbitals hold 3.68 electrons, and dxy + dx²−y² − (dxz + dyz)/2 − dz² is +0.03, with z along the axis of Vzz. These counts move charge from anions to cations, so they compare only between sites with like neighbours, and to about 0.03 electron. A positive imbalance makes Vzz more positive, but uneven p orbitals, which aren't counted, often outweigh it.", "At C2, a coarser mesh of k-points may change the gradient by up to a quarter, or by 0.04 × 10²¹ V/m² where it is small."]}, "run_times": {"this_property": ["r²SCAN single point with electric field gradients, 2 runs (8 atoms): 9 s (2,048 k-points) and 15 s (4,394 k-points) on 4 vCPUs (AMD EPYC).", "r²SCAN single point (8 atoms, 11×11×11 k-mesh): 8 s on 4 vCPUs (AMD EPYC).", "Together these used 2.1 vCPU-minutes."]}}